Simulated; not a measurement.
{"formula": "TiFeCoAl", "space_group": "F-43m", "property": "lattice thermal conductivity", "of": {"temperature_K": 300}, "method": {"name": "the phonons' Boltzmann equation with three-phonon, four-phonon and isotope scattering, and wave-like tunnelling between branches, on forces from r²SCAN", "program": "The DFT code, phono3py 4.13 and FourPhonon 1.3, with our own scripts for the force constants", "known_error": "In our test of r²SCAN near 300 K on 44 crystals that are bonded in three dimensions, it lay typically 13% above single crystals' measured values and 50% above polycrystals', and one in ten was off by a factor of 2."}, "notes": ["The conductivity is a mean over directions, for the perfect lattice as it is at 0 K, whether or not that survives to this temperature.", "The force constants were fitted to the forces in 84 randomly displaced supercells, with Born charges found by perturbation theory with r²SCAN.", "The strongest bonds set the cubic forces' share, which says little of a loosely held atom.", "The carriers' medians are weighted by the heat that each mode carries, and that of the free path needn't be the product of the other two. These medians follow whichever modes still carry the heat, so more scattering can raise them.", "Branches are counted from the lowest at each wavevector.", "The phonons' mesh has 3,375 wavevectors, and a listed mode's share of the heat is that of all its equivalent wavevectors together. The modes nearest Γ also stand for the longer waves that the mesh misses, so their shares, and those of the lowest frequencies, depend on the mesh.", "The grains' walls are taken to scatter every phonon.", "The crystal is taken as perfectly ordered, and any mixing of its elements on one kind of site, as in a solid solution, would usually lower the conductivity, and greatly if their masses differ widely.", "Wavevectors q are in the reciprocal axes of the conventional cell.", "The remaining notes are on the crystal's structure and ground state.", "In an intermetallic compound, boride, carbide or silicide of a transition metal, the gap in r²SCAN can be too wide as well as too narrow."], "structure": {"cell": {"a": 5.761}, "sites": [["Ti", "4a", 0, 0, 0], ["Fe", "4c", 0.25, 0.25, 0.25], ["Co", "4d", 0.75, 0.75, 0.75], ["Al", "4b", 0.5, 0.5, 0.5]], "relaxed_in": "r²SCAN", "starting_structure": "a calculated one from the Materials Project"}, "values": {"conductivity_W_per_m_K": 72, "isotopically_pure_conductivity_W_per_m_K": 83, "conductivity_in_100_nm_grains_W_per_m_K": 40, "frequency_below_which_heat_is_carried_in_100_nm_grains_cm-1": {"50%": 202, "90%": 287}, "percent_of_heat_by_the_lowest_three_branches_in_100_nm_grains": 66, "lattice_thermal_diffusivity_mm2_per_s": 24, "isochoric_heat_capacity_MJ_per_m3_K": 2.98, "heat_carriers": {"median_free_path_nm": 61, "median_speed_km_per_s": 3.7, "median_lifetime_ps": 20, "percent_of_heat_capacity_that_carries_half_the_heat": 6.9}, "frequency_below_which_heat_is_carried_cm-1": {"50%": 184, "90%": 273}, "percent_of_heat_by_frequency_cm-1": {"0 to 50": 4, "50 to 100": 18, "100 to 150": 13, "150 to 200": 24, "200 to 250": 24, "250 to 300": 12, "300 to 350": 4, "over 350": 1}, "percent_of_heat_by_branch": {"1": 20, "2": 24, "3": 30, "4": 7, "5": 3, "6": 3, "7 to 12": 12}, "modes_that_carry_the_most_heat": [{"branch": 3, "at": "q = (1/15, 1/15, 1/15)", "equivalent_wavevectors": 8, "frequency_cm-1": 52, "speed_km_per_s": 7.7, "lifetime_ps": 120, "percent_of_heat": 3.5}, {"branch": 3, "at": "q = (2/15, 0, 0)", "equivalent_wavevectors": 6, "frequency_cm-1": 60, "speed_km_per_s": 7.6, "lifetime_ps": 88, "percent_of_heat": 1.8}, {"branch": 3, "at": "q = (1/3, 1/5, 1/15)", "equivalent_wavevectors": 48, "frequency_cm-1": 166, "speed_km_per_s": 6.1, "lifetime_ps": 21, "percent_of_heat": 1.5}, {"branch": 3, "at": "q = (1/5, 1/15, 1/15)", "equivalent_wavevectors": 24, "frequency_cm-1": 98, "speed_km_per_s": 7.3, "lifetime_ps": 23, "percent_of_heat": 1.4}, {"branch": 2, "at": "q = (1/15, 1/15, 1/15)", "equivalent_wavevectors": 8, "frequency_cm-1": 31, "speed_km_per_s": 4.7, "lifetime_ps": 120, "percent_of_heat": 1.3}, {"branch": 1, "at": "q = (1/15, 1/15, 1/15)", "equivalent_wavevectors": 8, "frequency_cm-1": 31, "speed_km_per_s": 4.7, "lifetime_ps": 120, "percent_of_heat": 1.3}, {"branch": 3, "at": "q = (2/5, 4/15, 2/15)", "equivalent_wavevectors": 48, "frequency_cm-1": 201, "speed_km_per_s": 5.1, "lifetime_ps": 25, "percent_of_heat": 1.2}, {"branch": 2, "at": "q = (1/5, 1/15, 1/15)", "equivalent_wavevectors": 24, "frequency_cm-1": 60, "speed_km_per_s": 4.7, "lifetime_ps": 48, "percent_of_heat": 1.2}], "heat_capacity_weighted_anharmonic_linewidth_percent_of_frequency": 0.16, "cubic_forces_at_classical_thermal_displacements_percent_of_harmonic": 9, "four_phonon_percent_of_heat_carrying_phonons_scattering": 6, "tunnelling_percent_of_conductivity": 0}, "ground_state": {"method": "r²SCAN", "program": "dft", "energy_above_hull_meV_per_atom": 0, "magnetic_order": "none"}, "notes_on_the_results": {"notes": ["The conductivity would be 8% higher without four-phonon scattering, and 2% lower in the relaxation-time approximation.", "Our own correction for the longest sound waves, which phono3py's mesh samples poorly, gives 5% of the conductivity.", "By the fitted force constants, the lowest optical mode at Γ is 284 cm⁻¹, with 67% of its kinetic energy on Co, 17% on Fe and 15% on Ti; and the lowest mode of the waves that double the cell, at L, is 195 cm⁻¹, moving the atoms mostly across the wavevector, with 51% of its kinetic energy on Co, 32% on Ti and 16% on Fe. A mode can be low because its atoms are heavy, so these shares needn't show which atom is held most loosely.", "A separate calculation of its harmonic spectrum, by frozen waves, found no imaginary mode at its own wavevectors."]}, "run_times": {"this_property": ["Drawing of randomly displaced supercells: 1 s on 4 vCPUs (AMD EPYC).", "r²SCAN single point, 38 runs: from 19 s (16 atoms, 96 k-points) to 2.6 min (28 atoms, 54 k-points) on 4 vCPUs, summing to 34 min.", "r²SCAN single point, 47 runs: from 9 s (20 atoms, 72 k-points) to 2.4 min (32 atoms, 120 k-points) on 16 vCPUs, summing to 19 min.", "r²SCAN single point, 3 runs (32 atoms): from 3 s (50 k-points) to 3 s (60 k-points) on one H100 GPU, summing to 10 s.", "r²SCAN DFPT permittivity and Born charges with their ground state (4 atoms, 9×9×9 k-mesh, 16×16×16 k-mesh for the density and further k-points of its own for the field's response): 26 s on 16 vCPUs (AMD EPYC).", "phono3py and FourPhonon, phonon Boltzmann transport with three-phonon scattering and randomly sampled four-phonon processes, after a fit of force constants to given forces (4 atoms, 3,375 three-phonon q-points): 98 s on 16 vCPUs (Intel Xeon).", "Together these used 7.8 vCPU-hours and 10 s of an H100."]}}